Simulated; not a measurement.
{"formula": "Sc4Ru3Ge", "space_group": "R-3m", "property": "plasma frequency and Fermi velocity", "method": {"name": "r²SCAN", "program": "The DFT code and BoltzTraP2 26.3.1", "known_error": "In our tests on 28 metals, its plasma frequencies missed the measured ones by 13% in the median and were mostly too high, most of all in the magnets Fe and FeSn, at 1.7 and 2.6 times the measured."}, "notes": ["BoltzTraP2 interpolated the bands from 169 irreducible k-points. The sums over the Fermi surface are at 300 K, without spin–orbit coupling. The plasma frequency is Drude's, unscreened. All electrons are taken to have one mean free path λ, which isn't calculated. Correlations that make electrons heavier are left out."], "structure": {"cell": {"a": 4.543, "c": 22.475}, "sites": [["Sc", "6c", 0, 0, 0.1206], ["Sc", "6c", 0, 0, 0.3721], ["Ru", "3a", 0, 0, 0], ["Ru", "6c", 0, 0, 0.2486], ["Ge", "3b", 0, 0, 0.5]], "relaxed_in": "r²SCAN", "starting_structure": "a calculated one from the Alexandria database"}, "values": {"plasma_frequency_eV": 3.94, "rms_fermi_velocity_1e5_m_per_s": 4.8, "resistivity_times_mean_free_path_1e-16_ohm_m2": 16.0, "lowest_plasma_frequency_eV": 3.68, "highest_plasma_frequency_eV": 4.06, "resistivity_times_mean_free_path_along_best_axis_1e-16_ohm_m2": 15.1, "resistivity_times_mean_free_path_along_worst_axis_1e-16_ohm_m2": 18.0}, "ground_state": {"method": "r²SCAN", "program": "dft", "energy_above_hull_meV_per_atom": 16, "magnetic_order": "none"}, "notes_on_the_results": {"notes": ["The plasma frequency is 4.06 eV in the ab plane and 3.68 along c, with a root mean square of 3.94. On their own k-mesh, these sums have 0.43 states per eV and atom at the Fermi level.", "The resistivity times λ is 15.1 × 10⁻¹⁶ Ω m² in the ab plane and 18.0 along c, with a harmonic mean of 16.0."]}, "run_times": {"this_property": ["r²SCAN single point with band energies (8 atoms, 392 k-points, bands at 58 k-points): 17 s on 4 vCPUs (AMD EPYC).", "r²SCAN single point with band energies, 2 runs (8 atoms, 392 k-points): 10 s (bands at 169 k-points) and 12 s (bands at 320 k-points) on 16 vCPUs (AMD EPYC).", "BoltzTraP2, band interpolation and Boltzmann transport, 2 runs (8 atoms): 5 s (4 bands, 58 irreducible k-points) and 6 s (5 bands, 169 irreducible k-points) on 4 vCPUs (AMD EPYC).", "Together these used 7.7 vCPU-minutes."]}}